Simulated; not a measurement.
{"formula": "AuSb3S", "space_group": "P2_1/m", "property": "orbital make-up of the electronic states", "method": {"name": "r²SCAN+rVV10, with Löwdin's projections of the states", "program": "our DFT code", "known_error": "In our tests on 61 crystals, our DFT code and VASP agreed within 0.05 eV on a centre and 1 point on a share nine times in ten, but another choice of orbitals often changes a share by 10 to 60% of itself, and typically moves a centre by 0.1 eV, or by 0.3 for an early metal's d and 0.7 for a metal's p."}, "notes": ["Our DFT code projects the states on free atoms' orbitals, made orthogonal by Löwdin's method, and our own script averages over energy, so counts and shares are approximate.", "A shell's centre is the mean energy of the middle 80% of its filled states, over all its element's atoms, and its marks are the means around their 10% and 90% points. Its count includes its share of the bonds, so a formally empty shell has one too.", "Energies are from the Fermi level, and states are counted down to −12 eV, or −17 for Sb 5s, Sb 5p and S 3p. A shell may have gaps between its marks, so its centre is a mean and needn't be a level. Weight in a distant band can pull a mark far out, and the centre too.", "Densities of states are of both spins, and are converged to about 5%, except beside narrow peaks and in dips. Those at the Fermi level are averaged over about 0.1 eV, so beside a steep edge they take in its tail.", "The rest of the states lies in shells that aren't named, such as most elements' outer s, or in no orbital, as between the atoms. Most metals' empty p shells aren't projected on, so their neighbours' counts and shares take in part of that weight.", "These states are calculated without spin–orbit coupling, which would split Au 5d and Sb 5p."], "values": {"filled_shells": {"Au 5d": {"electrons_per_atom": 9.5, "centre_eV": -5.63, "lower_mark_eV": -6.8, "upper_mark_eV": -4.3}, "Sb 5s": {"electrons_per_atom": 1.8, "centre_eV": -9.26, "lower_mark_eV": -11.8, "upper_mark_eV": -3.3}, "Sb 5p": {"electrons_per_atom": 3.1, "centre_eV": -3.57, "lower_mark_eV": -8.1, "upper_mark_eV": -0.8}, "S 3p": {"electrons_per_atom": 4.5, "centre_eV": -4.14, "lower_mark_eV": -7.7, "upper_mark_eV": -1.5}}, "states_at_the_fermi_level_per_eV_per_atom": 0.16, "mean_states_per_eV_per_atom_in_ranges_from_the_fermi_level": {"−1.5 to 0 eV": 0.41, "−0.3 to 0 eV": 0.2, "0 to 0.3 eV": 0.23, "0 to 1.5 eV": 0.48}, "shares_at_the_fermi_level_percent": {"Sb 5p": 66, "S 3p": 16, "Sb 5s": 6, "Au 5d": 4, "the rest": 8}, "states_at_the_fermi_level_per_eV_per_atom_of_its_element": {"Au 5d": 0.035, "Sb 5s": 0.016, "Sb 5p": 0.18, "S 3p": 0.13}}, "structure": {"cell": {"a": 6.833, "b": 4.227, "c": 8.842, "beta": 101.79}, "sites": [["Au", "2e", 0.1533, 0.25, 0.1961], ["Sb", "2e", 0.5295, 0.25, 0.3723], ["Sb", "2e", 0.7947, 0.25, 0.994], ["Sb", "2e", 0.9447, 0.25, 0.6249], ["S", "2e", 0.3213, 0.25, 0.7474]], "relaxed_in": "r²SCAN+rVV10", "starting_structure": "a calculated one from the Alexandria database"}, "ground_state": {"method": "r²SCAN+rVV10", "program": "our DFT code", "energy_above_hull_meV_per_atom": 109, "magnetic_order": "none"}, "notes_on_the_results": {"notes": ["Within 1.5 eV of the Fermi level the density of states, per eV and atom and averaged over about 0.1 eV, is highest (0.59) at +1.20 eV. Within 1.5 eV of the Fermi level it is lowest (0.14) at −0.05 eV."]}, "run_times": {"this_property": ["Our DFT code, r²SCAN+rVV10 single point with density of states (10 atoms, 216 k-points, 1,280-point k-mesh for the density of states): 34 s on 16 vCPUs (AMD EPYC)."]}}